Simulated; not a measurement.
{"formula": "SrWO4", "space_group": "I4_1/a", "property": "the optical frequencies, with the atoms that move in each", "method": {"name": "lattice dynamics at Γ, starting from the crystal as relaxed in optB86b-vdW", "program": "VASP 6.6.1", "run_in": "optB86b-vdW", "as_run": ["VASP calculated the vibrations at Γ from displacements in optB86b-vdW, for the relaxed crystal."], "in_general": "The harmonic frequencies at the zone centre of the primitive cell are calculated in the ground state's own method and magnetic order, for a metal or an insulator. They leave out the longitudinal shift, anharmonicity and the rest of the zone, so they can't show that a crystal is stable. Against 15 or more crystals' measurements, r²SCAN's and HSE06's highest frequency was typically 2 or 3% off, more if soft. Our DFT code gives the force constants, or VASP the forces on displaced atoms, from which our own scripts take them. The scripts impose the crystal's symmetry and the acoustic sum rule, and find the modes."}, "notes": ["VASP calculated the vibrations at Γ from displacements in optB86b-vdW, for the relaxed crystal."], "values": {"lowest_optical_vibration_at_Γ_in_cm⁻¹": 72, "highest_vibration_at_Γ_without_the_longitudinal_shift_in_cm⁻¹": 910}, "structure": {"origin_choice": 2, "cell": {"a": 5.427, "c": 11.947}, "sites": [["Sr", "4a", 0, 0.25, 0.125], ["W", "4b", 0, 0.25, 0.625], ["O", "16f", 0.1416, 0.013, 0.7081]], "relaxed_in": "optB86b-vdW", "starting_structure": "a calculated one from the Materials Project"}, "notes_on_the_results": {"notes": ["Optical vibrations at Γ in cm⁻¹, each with the element that has the largest share of its kinetic energy: 72 (80% W), 100 (×2, 66% W), 128 (×2, 82% O), 132 (×2, 80% Sr), 141 (70% Sr), 151 (×2, 55% Sr), 163 (93% Sr), 190 (100% O), 236 (×2, 91% O), 236 (100% O), 241 (90% O), 298 (×2, 90% O), 325 (100% O), 327 (99% O), 359 (97% O), 369 (×2, 96% O), 398 (98% O), 403 (100% O), 788 (90% O), 791 (×2, 88% O), 795 (×2, 88% O), 826 (88% O), 908 (100% O), 910 (100% O). In a polar crystal these are the transverse frequencies.", "Each element's frequency in cm⁻¹, if one of its atoms moved in every primitive cell, all in step, with the other atoms held, as a root mean square over sites and directions: Sr 137, W 296 and O 516. The root mean square of all the frequencies at Γ, with the three acoustic ones as zero, is 442 cm⁻¹."]}, "run_times": {"this_calculation": ["VASP, optB86b-vdW forces in one displaced cell for Γ phonons, 14 runs (12 atoms, 75 k-points): 2.5 to 4.9 min each on 16 vCPUs, summing to 51 min."]}}